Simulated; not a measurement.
{"formula": "C14H8ClCuN5O4", "space_group": "Cc", "property": "band gap", "method": {"name": "HSE06, without phonons or spin–orbit coupling", "program": "dft", "known_error": "In our tests on nine magnetic oxides of copper, HSE06's gap was always wider than the measured one, by 1.4 eV on average."}, "notes": ["Excitations within a partly filled d shell can absorb light far below this gap.", "Coordinates of k are in the reciprocal axes of the conventional cell.", "The remaining notes are on the crystal's structure and ground state.", "r²SCAN+rVV10 can choose the wrong magnetic order, or give one to a crystal that really has none."], "caution": "The crystal's structure or ground state is in some doubt; see the notes after the results.", "values": {"band_gap_eV": 3.48, "gap_type": "direct", "valence_top_at": "zone-boundary point k = (1, 0, 0)", "conduction_bottom_at": "zone-boundary point k = (1, 0, 0)", "least_direct_gap_eV": 3.48, "sizes_of_the_largest_moments_within_atomic_spheres_μB": {"Cu": 0.74}}, "structure": {"cell": {"a": 13.656, "b": 9.628, "c": 12.647, "beta": 121.57}, "sites": [["Cu", "4a", -0.0008, 0.2613, 0.0034], ["C", "4a", 0.0249, 0.2635, 0.4161], ["C", "4a", 0.0657, 0.4982, 0.8966], ["C", "4a", 0.0765, 0.3599, 0.3802], ["C", "4a", 0.0742, 0.0337, 0.2046], ["C", "4a", 0.0871, 0.1141, 0.8539], ["C", "4a", 0.2915, -0.0215, 0.6396], ["C", "4a", 0.2871, 0.1212, 0.6447], ["C", "4a", 0.3486, 0.0831, 0.0856], ["C", "4a", 0.3544, 0.2291, 0.07], ["C", "4a", 0.3435, 0.203, 0.6008], ["C", "4a", 0.4008, 0.0069, 0.5421], ["C", "4a", 0.4091, 0.2808, 0.0143], ["C", "4a", 0.4581, 0.0469, 0.9844], ["C", "4a", 0.4636, 0.1911, 0.9708], ["O", "4a", 0.1842, 0.4296, 0.7379], ["O", "4a", 0.1987, 0.3403, 0.1799], ["O", "4a", 0.3441, 0.5056, 0.2237], ["O", "4a", 0.3235, 0.4148, 0.3856], ["N", "4a", 0.0069, 0.4533, 0.9464], ["N", "4a", 0.0367, 0.1093, 0.1203], ["N", "4a", 0.0626, 0.1783, 0.9146], ["N", "4a", 0.1285, 0.0491, 0.7974], ["N", "4a", 0.4, 0.1465, 0.5526], ["H", "4a", 0.0304, 0.153, 0.4031], ["H", "4a", 0.1051, 0.4205, 0.8687], ["H", "4a", 0.1251, 0.3286, 0.3387], ["H", "4a", 0.243, 0.173, 0.6843], ["H", "4a", 0.251, 0.088, 0.175], ["H", "4a", 0.3129, 0.298, 0.1023], ["H", "4a", 0.3442, 0.3151, 0.6068], ["H", "4a", 0.4109, 0.3917, 0.0009], ["Cl", "4a", 0.2627, 0.459, 0.2566]], "relaxed_in": "r²SCAN+rVV10", "starting_structure": "a measured one from the Crystallography Open Database"}, "ground_state": {"method": "r²SCAN+rVV10", "program": "dft", "energy_above_hull_meV_per_atom": 501, "band_gap_eV": 1.94, "magnetic_order": "ferromagnetic", "kind_of_order_is_decided_in_this_method": false}, "notes_on_the_results": {"notes": ["Both edges belong to the minority spin.", "The conduction bands are as low at Γ, to within 0.01 eV.", "The remaining notes are on the crystal's structure and ground state.", "Its volume ends 6% smaller than in the measured structure from which it began. The calculation leaves out thermal and zero-point expansion.", "The magnetic order is undecided, since the lowest states are too close to rank with confidence."]}, "run_times": {"this_property": ["HSE06 single point with band energies (66 atoms, 15 k-points, bands at 7 k-points, spin-polarised): 2.3 min on 32 vCPUs (AMD EPYC)."]}}